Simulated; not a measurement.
{"formula": "AgVO3", "space_group": "C2/c", "property": "dielectric response", "method": {"name": "r²SCAN perturbation theory, at 0 K", "program": "dft", "known_error": "In our tests against measurements, in r²SCAN, electronic permittivities under 5, in transition metals' compounds, were typically 10% off (4 crystals), and static ones under 20 were 4% off (85, mostly measured at room temperature)."}, "notes": ["The indices and the reflectance, at normal incidence, hold well below the gap and above the vibrations, and the polarisability is by Clausius and Mossotti's relation. A single permittivity is a mean over directions, and the single index and the reflectance follow from the mean electronic permittivity. The principal indices are listed lowest first, and the birefringence is their spread.", "Tensors have x along a and y in the plane of a and b, and a Born tensor is that of the atom at its site's listed position, with a row for each direction of the field. An element's sites are numbered in the structure's order.", "The listed frequencies are harmonic, at Γ and transverse, with each degenerate set given once. Stability away from Γ wasn't calculated.", "The remaining notes are on the crystal's structure and ground state.", "r²SCAN puts Cu's and Ag's filled d levels too high, so such a compound's gap is typically 0.8 to 1.5 eV too narrow, and can close."], "caution": "Some of these results are doubtful; see the notes after them.", "structure": {"cell": {"a": 10.722, "b": 9.977, "c": 5.771, "beta": 110.77}, "sites": [["Ag", "4e", 0, 0.0881, 0.25], ["Ag", "4e", 0, 0.759, 0.25], ["V", "8f", 0.1849, 0.4167, 0.2339], ["O", "8f", 0.1305, 0.2628, 0.1414], ["O", "8f", 0.1492, 0.0815, 0.6573], ["O", "8f", 0.1313, 0.4674, 0.48]], "relaxed_in": "r²SCAN", "starting_structure": "a measured one from the Crystallography Open Database"}, "values": {"static_permittivity": 9.2, "electronic_permittivity": 4.96, "ionic_permittivity": 4.24, "refractive_index": 2.23, "principal_refractive_indices": [2.132, 2.165, 2.376], "birefringence": 0.245, "reflectance_below_the_gap": 0.145, "electronic_polarisability_Å3_per_formula_unit": 9.8, "static_permittivity_tensor": [[9.03, 0, -0.42], [0, 9.73, 0], [-0.42, 0, 8.84]], "electronic_permittivity_tensor": [[4.99, 0, 0.54], [0, 4.69, 0], [0.54, 0, 5.2]], "born_charges_e": [{"site": "Ag1", "mean": 1.32, "tensor": [[1.4, 0, -0.04], [0, 1.38, 0], [0.1, 0, 1.17]]}, {"site": "Ag2", "mean": 1.22, "tensor": [[1.25, 0, 0], [0, 1.25, 0], [0.07, 0, 1.15]]}, {"site": "V", "mean": 4.07, "tensor": [[3.76, 0.99, -0.23], [-0.54, 3.57, 0.34], [-0.29, 0.01, 4.87]]}, {"site": "O1", "mean": -1.49, "tensor": [[-0.95, -1.28, -0.38], [-0.57, -2.39, -0.65], [-0.2, -0.84, -1.15]]}, {"site": "O2", "mean": -1.57, "tensor": [[-2.72, 0.03, -0.61], [0.31, -0.83, 0.07], [-0.81, 0.06, -1.17]]}, {"site": "O3", "mean": -2.27, "tensor": [[-1.42, 0.65, 1.25], [0.72, -1.68, -1.9], [1.21, -1.87, -3.71]]}], "infrared_active_frequencies_cm-1": [53, 58, 67, 78, 87, 126, 129, 150, 177, 204, 223, 233, 250, 282, 322, 324, 345, 362, 381, 480, 572, 661, 768, 860, 883, 893, 902], "permittivity_that_each_adds": [0.0, 0.01, 0.22, 0.97, 0.24, 0.26, 0.51, 0.02, 0.02, 0.02, 0.03, 0.01, 0.0, 0.05, 0.0, 0.08, 0.01, 0.0, 0.06, 0.04, 0.0, 0.95, 0.26, 0.32, 0.01, 0.12, 0.02], "other_optical_frequencies_cm-1": [38, 48, 52, 59, 65, 81, 82, 96, 123, 147, 158, 199, 201, 217, 227, 261, 268, 303, 350, 357, 365, 378, 516, 582, 670, 794, 844, 869, 886, 911], "highest_polar_longitudinal_frequency_cm-1": 944}, "measured": ["Measured: highest zone-centre phonon 930 cm⁻¹ (powder, ATR-FTIR)."], "ground_state": {"method": "r²SCAN", "program": "dft", "energy_above_hull_meV_per_atom": 5, "magnetic_order": "none"}, "notes_on_the_results": {"notes": ["The k-mesh may be coarse for the vibrations. It wasn't refined further, since a small error in their forces would change the static permittivity by under 4%.", "Of the 4.24 that the ions add to the mean permittivity, 0.97 comes from the vibration at 78 cm⁻¹ (kinetic energy 48% Ag, 28% O and 24% V), 0.95 from that at 661 cm⁻¹ (78% O and 22% V) and 0.51 from that at 129 cm⁻¹ (45% Ag, 43% O and 12% V). The lowest vibration that adds 0.1 or more is at 67 cm⁻¹ (46% O, 34% Ag and 20% V), and adds 0.22. The polar vibrations' mean frequency, weighted by what each adds and taken over inverse squares, is 120 cm⁻¹.", "The lowest optical vibration's kinetic energy is 74% Ag and 17% O, and the highest one's 78% O and 22% V.", "The structure's symmetry forbids piezoelectricity.", "The remaining notes are on the crystal's structure and ground state.", "The crystal's relaxation moved far from the starting structure.", "The crystal lies 5 meV per atom above another structure of this formula, one from the Materials Project in space group Cm."]}, "run_times": {"this_property": ["r²SCAN DFPT Γ-point phonons, permittivity and Born charges with their ground state (20 atoms, 60 k-points, further k-points of its own for the field's response): 72 s on 16 vCPUs (AMD EPYC)."]}}